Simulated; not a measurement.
{"formula": "NaBe2In3F8", "space_group": "P-3m1", "property": "band gap", "method": {"name": "HSE06, without phonons or spin–orbit coupling, but for the values that name the coupling", "program": "dft", "known_error": "In our tests on 31 oxides and halides of Zn, Cd, Ga, In, Ge, Sn or Sb, HSE06's gap was nearly always narrower than the measured one, by 0.55 eV on average."}, "values": {"band_gap_eV": 3.88, "gap_type": "indirect", "valence_top_at": "M", "conduction_bottom_at": "L", "least_direct_gap_eV": 3.93, "least_direct_gap_at": "L", "band_gap_with_spin_orbit_eV": 3.86}, "structure": {"cell": {"a": 5.71, "c": 7.417}, "sites": [["Na", "1a", 0, 0, 0], ["Be", "2d", "1/3", "2/3", 0.2725], ["In", "1b", 0, 0, 0.5], ["In", "2d", "1/3", "2/3", 0.8039], ["F", "2d", "1/3", "2/3", 0.4813], ["F", "6i", 0.184, 0.816, 0.2026]], "relaxed_in": "r²SCAN", "starting_structure": "a calculated one, made by putting other elements into a structure from the Materials Project or the Crystallography Open Database and relaxing it with the learned potential PET-OMat"}, "ground_state": {"method": "r²SCAN", "program": "dft", "energy_above_hull_meV_per_atom": 63, "band_gap_eV": 3.26, "magnetic_order": "none"}, "notes_on_the_results": {"notes": ["The gap with spin–orbit coupling is HSE06's, less the 0.02 eV that the coupling takes from the gap in r²SCAN on this structure."]}, "run_times": {"this_property": ["HSE06 single point with band energies (14 atoms, 36 k-points, bands at 3 k-points): 18 s on 16 vCPUs (Intel Xeon).", "r²SCAN+SOC single point with band energies (14 atoms, 48 k-points, with a search for the band edges over many further k-points): 5 s on 16 vCPUs (AMD EPYC).", "Together these used 6.1 vCPU-minutes.", "Of these, the runs added for a study of the band edges with spin–orbit coupling (methods run: r²SCAN+SOC) used 80 vCPU-seconds.", "A calculation may also rest on runs that weren't added for it."]}}